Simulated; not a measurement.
{"film": "amorphous In–Ga–Zn oxide (In:Ga:Zn = 5:1:6)", "defect": "one added H", "method": "Plane-wave PAW DFT in VASP 6.6.1, with the potentials In_d, Ga_d_GW, Zn, O and H, at 450 eV, in a periodic amorphous cell of about 72 metal atoms, made self-consistent at the one k-point (¼, ¼, ¼). Each run begins with a rough one in PBEsol, which in a charged cell gives a BRMIX warning, as it starts from neutral atoms. Every run is a single point at a structure that r²SCAN relaxed in our DFT code, in a cell that a learned potential had quenched. A defect's structure is a minimum from a search about one site. It needn't be the lowest there, nor its charge the stable one. The cell has one defect for about 100 O, and a uniform background cancels any charge. Its O are matched to the perfect film's by the least movement, which also names any vacant site, and a distance from the defect is from the nearest of that site and its H. r²SCAN and LAK are meta-GGAs, and HSE06 is a screened hybrid. A shift is a core electron's binding energy, as XPS sees it, less its element's mean in the perfect cell. An initial-state shift has no hole, and is that of the depth of r²SCAN's 1s level, for the metals too. A shift with the hole comes from the cost in total energy of taking an electron from one atom's O 1s, In 3d, Ga 2p or Zn 2p shell and out of the cell, while the valence electrons relax, without spin, and the atoms and the other core electrons are held. That cost less the 1s level's depth is set against its mean over eight O, or two atoms of that metal, drawn at random from the perfect cell, and the difference is added to the initial-state shift. A defect's cell is aligned with the perfect one on the levels of the half of the atoms that lie furthest from the defect. The atoms described are any hydroxyl's O, the nearest metal to any H on metal and, where electrons are trapped, the nearby metal or pair of metals whose spheres gain most s electrons in r²SCAN. Beside an H, those must also match the metals that hold the electrons in our DFT code. If that leaves no O or no metal, the most changed one is added, which is that within 4 Å whose 1s level the defect moves most, up or down. In, Ga and Zn count as bonded to O within 2.65, 2.35 and 2.5 Å, and to H within 2.45, 2.2 and 2.25, and H to O within 1.3.", "film's_making": "The film is modelled by 7 cubic, periodic and stoichiometric cells of 162 atoms, with no surface and no hydrogen of their own. A learned potential cooled each from a melt, at 10 K/ps from 1,900 to 700 K, at no pressure. 1 more of this film's cells was dropped for beginning to crystallise. r²SCAN relaxed the cells to zero pressure, though a cube keeps a shear stress of about 1 GPa, and aged them: it put a vacancy (neutral, and +2) or a proton at each O, or a hydride beside each metal atom, relaxed, undid that and relaxed again, and kept any form that was over 0.04 eV lower with no O–O or metal–metal bond. A wider search can still find lower ones. A sputtered or ALD film isn't made so, and its structure may differ.", "known_errors": "An initial-state shift can have the wrong sign beside a defect: in our first 450 or so defects, r²SCAN's hole added 0.4 to 1.0 eV at a hydroxyl, and took 0.3 to 1.0 eV from a metal with trapped electrons, 0.2 ± 0.1 from a hydride's metal and 0.1 ± 0.2 from an O beside a vacancy. Beside a charged defect that was alone, with no free carriers, the shifts would be roughly 0.2 eV higher for each positive charge and lower for each negative one, which can be 100% of them, and that isn't added. The few drawn atoms leave the zero of the shifts with a hole unsure by about 0.04 eV, or 8% of a shift of 0.5 eV. In five defects' cells, a cutoff of 600 eV or four k-points moved r²SCAN's shifts by at most 0.01 eV, or 2% of their mean size. Between gases, such shifts were within about 5% of those of PySCF with all electrons, though each metal had only two or three gases. No larger cell was tried, and no second code has repeated a film.", "lab_check": "Against hydroxyls' measured O 1s shifts in eight crystalline hydroxides and oxyhydroxides, r²SCAN's were 14% (0.16 eV) off on average, mostly too small, which passes our bar of 25%. LAK's and HSE06's were 12% off. In amorphous InGaZnO₄, ZnGa₂O₄ and ZnAl₂O₄, seven separations of O 1s from a metal's line, less the same in that metal's own oxide, were 92% (0.23 eV) off in r²SCAN, which misses that bar, though the sources themselves scatter by 0.1 to 0.3 eV. The shifts of metal–metal bonds in GaSe and InSe had the right sign and were 33% too small, but are too few for a test. No shift at a vacancy or a hydride was checked.", "series": "XPS shifts: added H atoms in amorphous In–Ga–Zn oxide (In:Ga:Zn = 5:1:6)", "cell": {"name": "cell 7, site 121", "atoms_with_no_defect": "In30 Ga6 Zn36 O90", "side_Å": 12.73, "film's_density_g/cm³": 6.14}, "charge": "−1", "hydrogen_is": "a hydroxyl", "atoms_within_4_Å_of_the_defect_or_described_below,_by_their_numbers_in_this_cell,_xyz_in_Å": "H 162: 0.00 0.00 0.00; O 137: 0.48 0.33 -0.79; O 159: -1.08 -1.03 1.03; Zn 63: 2.11 1.36 -0.77; In 17: -0.03 -0.70 -2.58; Ga 34: -2.66 -0.83 0.05; Zn 66: 1.12 1.62 2.00; In 15: 0.07 -2.78 0.54; O 80: 0.16 -2.52 -1.62; O 157: -2.90 0.96 -0.21; O 79: -0.78 2.43 1.87; Zn 60: -0.77 -0.97 2.96; O 83: 1.57 2.77 0.47; O 132: 1.98 -2.04 1.63; Zn 64: -2.49 1.70 1.52; O 118: 0.73 0.29 3.33; O 114: -2.54 -1.69 -1.58; O 121: -0.73 2.96 -1.60; O 116: 3.63 0.38 -0.12; O 113: -1.62 0.59 -3.24; In 9: -0.26 3.77 0.32; In 1: -2.64 2.04 -2.00; Zn 44: 3.58 -1.46 0.73; In 7: 1.81 -0.23 -4.53", "about_this_form": ["In r²SCAN this form's highest filled level lies over the conduction edge or within 0.3 eV of it, so in a larger cell the band may take its electrons.", "Its H is bonded as at charge +1, and metals nearby trap the two further electrons. Except in Ga-rich films with no In, such forms nearly always lie over their site's form at +1 in HSE06, even with the Fermi level at the conduction edge."], "atoms": [{"line": "O 1s of atom 137", "is": "a hydroxyl's O", "neighbours_(and_how_many_O_each_metal_has)": "Zn at 1.94 Å (4 O), In at 2.13 Å (3 O); H at 0.979 Å", "from_the_defect_Å": 0.98, "in_the_perfect_film": "Zn at 2.05 Å (4 O), In at 2.15 Å (5 O), In at 2.18 Å (5 O), Zn at 2.24 Å (5 O)", "moved_from_there_Å": 2.1, "initial-state_shift_in_r²SCAN_eV": -0.07, "of_which_the_change_from_the_perfect_film_eV": -0.34, "shift_with_the_hole_eV": {"r²SCAN": 0.75, "LAK": 0.88, "HSE06": 0.73}}, {"line": "In 3d of atom 7", "is": "a metal with a share of the trapped electrons", "neighbours": "O at 2.06, 2.17, 2.35 and 2.48 Å; nearest metal In at 2.73 Å", "from_the_defect_Å": 4.89, "in_the_perfect_film": "O at 2.03, 2.07, 2.15, 2.28 and 2.48 Å; nearest metal Zn at 2.97 Å", "moved_from_there_Å": 0.35, "s_electrons_gained_in_r²SCAN": 0.12, "initial-state_shift_in_r²SCAN_eV": -0.01, "of_which_the_change_from_the_perfect_film_eV": -0.17, "shift_with_the_hole_eV": {"r²SCAN": -0.51, "LAK": -0.55, "HSE06": -0.56}}, {"line": "In 3d of atom 17", "is": "a metal with a share of the trapped electrons", "neighbours": "O at 2.06, 2.13 and 2.15 Å; nearest metal In at 2.73 Å", "from_the_defect_Å": 2.67, "in_the_perfect_film": "O at 2.00, 2.08, 2.18, 2.22 and 2.39 Å; nearest metal In at 3.09 Å", "moved_from_there_Å": 0.44, "s_electrons_gained_in_r²SCAN": 0.09, "initial-state_shift_in_r²SCAN_eV": -0.01, "of_which_the_change_from_the_perfect_film_eV": -0.31, "shift_with_the_hole_eV": {"r²SCAN": -0.46, "LAK": -0.51, "HSE06": -0.51}}], "other_atoms_within_4_Å": {"columns": "the atom (and its neighbours), its distance from the defect in Å, its initial-state shift in r²SCAN, and the change in that from the perfect film, in eV", "rows": ["O 159 (InGaZn) 1.81 0.09 0.18", "Zn 63 (4 O) 2.63 -0.04 -0.26", "Ga 34 (4 O) 2.79 -0.09 0.00", "Zn 66 (4 O) 2.80 0.78 0.17", "In 15 (6 O) 2.83 0.13 0.15", "O 80 (In2Zn) 3.00 -0.30 -0.02", "O 157 (InGaZn) 3.06 -0.19 0.01", "O 79 (InZn3) 3.16 0.28 0.08", "Zn 60 (4 O) 3.21 0.36 0.09", "O 83 (InZn3) 3.21 -0.12 -0.03", "O 132 (In2Zn2) 3.27 -0.34 0.01", "Zn 64 (4 O) 3.37 -0.16 0.05", "O 118 (Zn4) 3.42 0.66 0.09", "O 114 (In2Ga, was In3Ga) 3.43 0.06 -0.33", "O 121 (In2Ga) 3.45 -0.03 -0.10", "O 116 (InZn3) 3.66 -0.17 0.06", "O 113 (In3Zn) 3.67 -0.11 -0.13", "In 9 (5 O) 3.79 0.28 -0.06", "In 1 (5 O) 3.89 0.00 0.01", "Zn 44 (5 O) 3.93 -0.62 0.06"]}, "initial-state_shifts_in_r²SCAN_of_the_cell's_89_O_other_than_a_hydroxyl's": {"mean_change_from_the_perfect_film_of_the_11_within_4_Å_eV": -0.02, "greatest_eV": {"here": 0.88, "at_the_same_sites_in_the_perfect_film": 0.75}, "number_over_+0.8_eV": {"here": 2, "at_the_same_sites_in_the_perfect_film": 0}}, "rough_addition_to_the_shifts_beside_the_defect_if_it_were_alone,_with_no_background_or_free_carriers,_as_a_point_charge_in_the_film's_calculated_static_permittivity_eV": -0.2, "mean_seconds_for_one_hole_on_16_vCPUs,_with_the_last_two_starting_from_r²SCAN's_orbitals": {"the start in PBEsol": 223, "r²SCAN": 367, "LAK": 454, "HSE06": 2506}, "run_times": ["r²SCAN ground state, with core levels and field gradients, in VASP, 2 runs (162 to 163 atoms): 460 to 623 s each on 16 vCPUs (AMD EPYC, Intel Xeon).", "single points with a core hole in r²SCAN, then LAK, then HSE06, in VASP, 3 runs (163 atoms): 2,488 to 4,598 s each on 16 vCPUs (AMD EPYC, Intel Xeon).", "LAK ground state, with core levels and field gradients, in VASP (163 atoms): 526 s on 16 vCPUs (Intel Xeon).", "HSE06 ground state, with core levels and field gradients, in VASP (163 atoms): 3,253 s on 16 vCPUs (Intel Xeon)."]}